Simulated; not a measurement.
{"formula": "Ti6Mn5In", "space_group": "Immm", "property": "magnetic moments under pressure", "method": {"name": "r²SCAN, from cells of slightly less and more volume with the shape and atoms relaxed, at 0 K", "program": "dft", "known_error": "In our tests of r²SCAN on three strongly magnetic metals, the net moment's fall with pressure was within 12% of the measured one in two of them, but three times too small in YFe₂, and in 29 crystals whose d ln m/d ln V was 1 or more, another meta-GGA found no magnetic order in half, and typically differed by a factor of two in the rest."}, "notes": ["r²SCAN can give V, Cr or Mn moments that are too large, or that the real metal lacks, and may then make it far too soft. In one test, on ten metals in which a third or more of the atoms were of those elements and had at least 1 μB, three bulk moduli were 24 to 43% below the measured ones, and the rest within 18%.", "The remaining notes are on the crystal's structure and ground state.", "r²SCAN can give a metal moments that are too large, or that the real one lacks, and can choose the wrong order.", "r²SCAN's large moments on Mn made several metals' volumes over 5% too large in our tests."], "values": {"log_moment_slope_with_log_volume": 1.88, "hydrostatic_bulk_modulus_GPa": 76.8}, "structure": {"cell": {"a": 4.393, "b": 6.419, "c": 13.264}, "sites": [["Ti", "4g", 0, 0.2159, 0], ["Ti", "8l", 0, 0.2666, 0.3285], ["Mn", "2b", 0, 0.5, 0.5], ["Mn", "4i", 0, 0, 0.1727], ["Mn", "4j", 0.5, 0, 0.3346], ["In", "2c", 0.5, 0.5, 0]], "relaxed_in": "r²SCAN", "starting_structure": "a guess, made by putting other elements into a known structure and scaling its cell"}, "ground_state": {"method": "r²SCAN", "program": "dft", "energy_above_hull_meV_per_atom": 51, "magnetic_order": "ferrimagnetic"}, "notes_on_the_results": {"notes": ["With 2% less and more volume (steps of 0.02 in ln V), and the shape and atoms relaxed, in the same magnetic order, the pressure changes by +1.55 and −1.52 GPa, which is a bulk modulus of 76.8 GPa. Each 1% of volume changes a by 0.37%, b by 0.29% and c by 0.34%.", "The integral of the spin density's size, which is 1.91 μB per atom, changes by −3.99% when squeezed and by +3.52% when stretched, so d ln m/d ln V is 1.88. The net moment changes by −0.446 and +0.389 μB per formula unit."]}, "run_times": {"this_property": ["r²SCAN relaxation in a fixed cell, 8 runs (12 atoms, 480 k-points, spin-polarised): from 29 s (3 steps) to 2.2 min (5 steps) on 16 vCPUs, summing to 10 min."]}}